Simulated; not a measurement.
{"formula": "Y2ReO5", "space_group": "I4/m", "property": "refractive index and optical absorption", "method": {"name": "r²SCAN by independent particles, moved to HSE06's gap, without excitons, local fields, phonons or spin–orbit coupling", "program": "dft", "known_error": "In our tests on 54 crystals with direct gaps over 1.2 eV, it missed the refractive index measured below the gap by 3% on average, while Abbe numbers were about a quarter too high, and absorption near the edge was often only half the measured."}, "notes": ["If p, d or f levels of Re form a band edge, spin–orbit coupling mixes them, which can brighten a weak or forbidden transition, though not one that parity forbids, and can shrink the spread between polarisations.", "The onsets share the error of HSE06's gap. In our tests on 25 oxides of early transition metals to which it gave 2 to 4 eV, HSE06 missed the measured gap, mostly an edge of absorption, by 0.4 eV on average, and was usually too wide.", "Coordinates of k are in the reciprocal axes of the conventional cell.", "The remaining notes are on the crystal's structure and ground state.", "The gap in r²SCAN is typically 20 to 30% too narrow, by our tests.", "With spin–orbit coupling a gap in r²SCAN is usually too narrow, so it needn't be nearer the real one than the gap without."], "caution": "Some of these results are doubtful; see the notes after them.", "values": {"refractive_index_at_long_wavelengths": 2.33, "electronic_permittivity": 5.42, "refractive_index_at_589_nm": 2.54, "refractive_index_at_589_nm_by_polarisation": {"across c": 2.47, "along c": 2.66}, "birefringence_at_long_wavelengths": 0.214, "birefringence_at_589_nm": 0.188, "abbe_number": null, "onset_of_direct_absorption_at_1_per_μm_eV": 2.1, "onset_above_band_gap_eV": 0.08, "onset_of_direct_absorption_at_10_per_μm_eV": 3.76, "direct_absorption_at_589_nm_per_μm": 1.1, "efficiency_of_an_ideal_solar_cell_0.5_μm_thick_by_direct_absorption_percent": 17.3}, "structure": {"cell": {"a": 8.573, "c": 5.699}, "sites": [["Y", "8h", 0.1023, 0.3218, 0], ["Re", "4e", 0, 0, 0.306], ["O", "4d", 0, 0.5, 0.25], ["O", "16i", 0.0991, 0.8051, 0.2397]], "relaxed_in": "r²SCAN", "starting_structure": "a calculated one from the Open Quantum Materials Database"}, "ground_state": {"method": "r²SCAN", "program": "dft", "energy_above_hull_meV_per_atom": 13, "magnetic_order": "none"}, "notes_on_the_results": {"notes": ["Every transition is moved up by 0.68 eV, which makes the least direct gap 2.04 eV, as in HSE06. That is also its band gap, to within 0.02 eV.", "The transition across r²SCAN's least direct gap, at the zone-boundary point k = (0.5, 0.5, 0.5), is weak: its Kane energy 2|p|²/m is 0.03 eV, as a mean over polarisations (0.05 across c and 0.00 along c). That is summed over the 2 transitions within about 0.03 eV of the lowest. The first transition at that point whose mean Kane energy is 1 eV or more lies 1.74 eV higher.", "Some polarisation reaches 1 per μm at 2.08 eV, and at 2.23 eV all of them do, a spread of 0.15 eV. By axis, it is first reached at 2.08 eV across c and 2.23 eV along c.", "Up to 9 eV, the mean ε₂, smoothed by 0.1 eV, has peaks of 0.46 at 2.3 eV, 0.44 at 3.0 eV, 7.5 at 3.9 eV and 5.6 at 5.9 eV.", "Light of 589 nm lies above the direct gap, so the index there is the real part of a complex one, which we haven't tested and which can change fast with the wavelength. The mean index rises by 0.0476 from 656 to 486 nm, for an Abbe number of 32.3, which doesn't count, since the crystal absorbs at or near those wavelengths.", "Sunlight (AM1.5G) offers 14.1 mA/cm² above the band gap of 2.02 eV, of which a film 500 nm thick on a mirror, with no reflection at its front, absorbs 11.0. With only the radiative loss of a perfect absorber with that gap, a film's efficiency would be 17.3%.", "Spin–orbit coupling, which is left out, narrows the least direct gap by 0.12 eV, and may move the onsets by as much.", "The remaining notes are on the crystal's structure and ground state.", "Another structure of this formula, one from the Materials Project in space group P4/n, lies 9 meV per atom below the crystal."]}, "run_times": {"this_property": ["HSE06 single point with band energies (16 atoms, 5×5×5 k-mesh, bands at 7 k-points): 53 s on 16 vCPUs (Intel Xeon).", "r²SCAN single point with independent-particle optics (16 atoms, 96 k-points, 48-point k-mesh for the optics, 144 bands, k·p interpolation between the k-points): 48 s on 4 vCPUs (Intel Xeon).", "r²SCAN single point with independent-particle optics (16 atoms, 96 k-points, 1 k-point for the optics, 51 empty bands): 19 s on 4 vCPUs (Intel Xeon).", "Together these used 19 vCPU-minutes."]}}